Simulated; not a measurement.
{"formula": "Sr2NiCuSb2", "space_group": "P-6m2", "property": "optical response and colour of a metal", "method": {"name": "r²SCAN+rVV10", "program": "dft", "known_error": "In our tests on 21 metals, its reflectance near 633 nm missed the measured one by 4 percentage points in the median, but by 19 to 28 in copper, TiN and AuAl₂, and in an earlier test by 38 in VN."}, "notes": ["The spectrum is that of independent particles, without local fields or spin–orbit coupling. The free electrons' damping isn't calculated, but taken as 0.1 eV. The transitions between bands are smeared by 0.1 eV, and their lifetimes, which would smooth peaks and dips, are left out.", "A reflectance is a flat surface's at normal incidence, and the colour is that of its mirror reflection in daylight. They and ε are means over polarisations. The film is free-standing and has that mean ε, and the sunlight is AM1.5G. The sphere is far smaller than the wavelength, and a value for a range is a mean over photon energy. The dip is the lowest clear local minimum from 390 to 750 nm, and its place is only rough.", "The lowest plasmon is taken as the first energy at which ε₁ rises through zero with an ε₂ under 2, or under 5 if that zero is sharp. The strongest peak of energy loss can lie far higher. Over 8 eV ε₁ often grazes zero, so the plasmon can be many eV wide, and another zero could have counted. Its energy hasn't been tested against measurement."], "structure": {"cell": {"a": 4.389, "c": 9.119}, "sites": [["Sr", "2g", 0, 0, 0.2468], ["Ni", "1c", "1/3", "2/3", 0], ["Cu", "1f", "2/3", "1/3", 0.5], ["Sb", "1d", "1/3", "2/3", 0.5], ["Sb", "1e", "2/3", "1/3", 0]], "relaxed_in": "r²SCAN+rVV10", "starting_structure": "a calculated one from the Open Quantum Materials Database"}, "values": {"unscreened_plasma_energy_of_free_electrons_eV": 3.12, "least_unscreened_plasma_energy_over_polarisations_eV": 0.53, "polarisation_of_plasmon_and_onset": "across c", "lowest_plasmon_eV": 12.36, "interband_onset_eV": null, "reflectance_percent": {"450 nm": 36, "550 nm": 34, "633 nm": 34, "650 nm": 35}, "permittivity_at_633_nm": {"ε1": 5.3, "ε2": 8.5}, "dip_in_reflectance": {"wavelength_nm": 410, "reflectance_percent": 30}, "interband_ε2": {"0.5 eV": 12, "0.75 eV": 18, "1 eV": 9.7, "1.25 eV": 6.8, "1.5 eV": 5.4, "2 eV": 8.0, "3 eV": 6.4, "5 eV": 5.6}, "colour_CIELAB": {"L*": 65, "a*": -2, "b*": -2, "C*": 3}, "sunlight_absorbed_by_an_opaque_piece_percent": 60, "daylight_through_a_10_nm_film_percent": 44, "width_of_hyperbolic_range_eV": 0.18, "absorption_of_a_small_sphere_in_water_um2_per_um3": {"400 to 700 nm": 16, "700 to 1350 nm": 9.8}, "mean_interband_ε2_from_800_to_2500_nm": 11}, "ground_state": {"method": "r²SCAN+rVV10", "program": "dft", "energy_above_hull_meV_per_atom": 40, "magnetic_order": "none"}, "notes_on_the_results": {"notes": ["The free electrons' plasma energy is 3.12 eV (3.8 across c and 0.5 along c). The plasmon is given for light polarised across c, where the crystal conducts best. That polarisation's ε₁ first rises through zero at 1.40 eV, but with an ε₂ of 6.4 that is too damped to count as a plasmon. The lowest zero that is sharp, or has little loss, is the plasmon at 12.36 eV.", "Up to 8 eV, the mean ε₂ of the transitions between bands has local peaks of 24 at 0.7 eV, 11 at 2.6 eV, 9.2 at 3.6 eV and 7.2 at 5.9 eV. For light polarised across c, the ε₂ of the transitions between bands is already over 1 at 0.3 eV, the lowest energy that is looked at, so no onset is given. A clear window, in which it stays under 1 just above the plasmon, is looked for only where the plasmon lies under 5 eV.", "Between 0.5 and 5 eV, a small sphere of it in water absorbs with its most prominent peak at 1.36 eV, where its cross-section for each volume is 13 μm² per μm³ and ε is −0.90 + 6.9i for the polarisation that absorbs most. By 5 eV that cross-section has risen further, to 54. The sphere's plasmon needs ε₁ near −3.5 and a small ε₂.", "From 0.3 eV, the lowest energy that is looked at, to 0.48 eV the crystal is hyperbolic: ε₁ is negative for one polarisation and positive for another, and in both larger in size than ε₂. The loss matters least at 0.30 eV, where ε is −110 + 60i across c and 9.9 + 1.0i along c. Its upper end is set by the negative ε₁, and just beyond it ε is −29 + 29i across c."]}, "run_times": {"this_property": ["r²SCAN+rVV10 single point with independent-particle optics (6 atoms, 500 k-points, 102 bands, k·p interpolation between the k-points): 50 s on 4 vCPUs (AMD EPYC)."]}}